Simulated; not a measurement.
{"formula": "YAg3Co4O12", "space_group": "Im-3", "property": "band gap", "method": {"name": "HSE06, without phonons or spin–orbit coupling, but for the values that name the coupling", "program": "dft", "known_error": "In our tests on eight compounds of Cr, Fe, Co or Ni without moments, HSE06's gap was always wider than the measured one, by 0.5 to 2.3 eV, about as much as it lay above plain r²SCAN's."}, "notes": ["If this gap lies between the filled and the empty d levels of Co, HSE06 may overstate it, since in pyrite it sets such levels over 1 eV farther apart than GW does (Zhang and Jiang, 2021, Front. Chem. 9, 747972).", "HSE06's band edges were sought on its k-mesh, at points where the ground state's bands lie at or near their edges, and where its own levels pointed to a narrower gap. So a place that symmetry doesn't fix is usually taken from those bands, and is only rough.", "Coordinates of k are in the reciprocal axes of the conventional cell."], "structure": {"cell": {"a": 7.279}, "sites": [["Ag", "6b", 0, 0.5, 0.5], ["Y", "2a", 0, 0, 0], ["Co", "8c", 0.25, 0.25, 0.25], ["O", "24g", 0, 0.1805, 0.2915]], "relaxed_in": "r²SCAN+U (U = 2.3 eV on Co)", "starting_structure": "a calculated one from the Open Quantum Materials Database"}, "values": {"band_gap_eV": 2.6, "gap_type": "indirect, but nearly direct", "valence_top_at": "near k = (0.25, 0.25, 0.17)", "conduction_bottom_at": "Γ", "least_direct_gap_eV": 2.63, "least_direct_gap_at": "Γ", "band_gap_with_spin_orbit_eV": 2.59}, "ground_state": {"method": "r²SCAN+U", "program": "dft", "energy_above_hull_meV_per_atom": 35, "band_gap_eV": 1.35, "magnetic_order": "none"}, "notes_on_the_results": {"notes": ["The gap with spin–orbit coupling is HSE06's, less the 0.01 eV that the coupling takes from the gap in r²SCAN on this structure."]}, "run_times": {"this_property": ["HSE06 single point with band energies (20 atoms, 96 k-points, bands at 3 k-points): 48 s on 16 vCPUs (AMD EPYC).", "r²SCAN single point, 2 runs (20 atoms): 7 s (4×4×4 k-mesh) and 13 s (6×6×6 k-mesh) on 4 vCPUs (Intel Xeon).", "r²SCAN single point with band energies (20 atoms, 5×5×5 k-mesh, bands at 59 k-points): 11 s on 16 vCPUs (Intel Xeon).", "r²SCAN single point with band energies (20 atoms, 5×5×5 k-mesh, bands at 2 k-points): 8 s on 4 vCPUs (Intel Xeon).", "r²SCAN+SOC single point with band energies (20 atoms, 5×5×5 k-mesh, with a search for the band edges over many further k-points): 6 s on 16 vCPUs (AMD EPYC).", "Together these used 19 vCPU-minutes.", "Of these, the runs added for a hybrid functional (methods run: HSE06) used 13 vCPU-minutes.", "Of these, the runs added for a study of the band edges with spin–orbit coupling (methods run: r²SCAN, r²SCAN+SOC) used 6.4 vCPU-minutes.", "A calculation may also rest on runs that weren't added for it."]}}